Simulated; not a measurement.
{"formula": "TiBe12", "space_group": "I4/mmm", "property": "pair of antisites", "of": {"defect": "Be and Ti on each other's sites", "charge": 0}, "method": {"name": "r²SCAN supercell, relaxed in a fixed cell", "program": "dft", "known_error": "It wasn't checked against measurement; in our tests larger cells changed it by up to 0.52 eV, and may change it by more where the two atoms aren't neighbours or leave their sites."}, "notes": ["Two nearby atoms of unlike elements, from among Be and Ti, were exchanged in a supercell of 104 atoms that repeats every 10.4 Å, and all atoms were relaxed in the fixed cell.", "An element's sites are numbered in the order in which the structure lists them."], "values": {"energy_to_exchange_two_nearby_atoms_eV": 3.97}, "structure": {"cell": {"a": 7.321, "c": 4.151}, "sites": [["Ti", "2a", 0, 0, 0], ["Be", "8f", 0.25, 0.25, 0.25], ["Be", "8i", 0.3512, 0, 0], ["Be", "8j", 0.2829, 0.5, 0]], "relaxed_in": "r²SCAN", "starting_structure": "a calculated one from the Materials Project"}, "ground_state": {"method": "r²SCAN", "program": "dft", "energy_above_hull_meV_per_atom": 0, "magnetic_order": "none"}, "notes_on_the_results": {"notes": ["The cheapest pair is Be2–Ti (2.57 Å), whose exchange takes 3.97 eV.", "The mean distance to the atoms that were nearest to each site goes from 2.26 to 2.46 Å with Ti on Be2's site (9 Be, which end at 2.32 to 2.73 Å) and from 2.68 to 2.72 Å with Be on Ti's site (19 Be and 1 Ti, which end at 2.06 to 3.49 Å). Those atoms are each site's nearest before the swap, and needn't be so afterwards. The distances that shorten by 0.4 Å or more, to under 3.6 Å, are 1 Be–Be from 2.57 to 2.06 Å, 6 Be–Ti from 3.66 to 3.02 Å and 2 Be–Be from 3.18 to 2.65 Å. In all, 1 Be and 1 Ti move by 0.6 to 0.7 Å.", "A learned potential (PET-OMat) gave DFT its first guesses, and found no other low minimum by pushing the atoms around this pair, leaving aside any in which it goes back. Also relaxed: Be3–Ti (2.61 Å), 0.75 eV higher. That comparison is only on the relaxation's coarser k-points. A further pair was relaxed only with that potential, which puts Be1–Ti (2.79 Å) higher, though it can misrank them."]}, "run_times": {"this_property": ["The learned potential PET-OMat, relaxations of a supercell with an antisite pair (104 atoms, 3 defect positions): 68 s on 16 vCPUs (AMD EPYC).", "r²SCAN relaxation in a fixed cell, 3 runs (104 atoms, 16 k-points): from 21 s (4 steps) to 24 s (5 steps) on 16 vCPUs (AMD EPYC), summing to 67 s.", "r²SCAN single point, 6 runs: from 25 s (104 atoms, 16 k-points, spin-polarised) to 78 s (104 atoms, 200 k-points) on 16 vCPUs (AMD EPYC), summing to 3.8 min.", "r²SCAN single point (13 atoms, 128 k-points): 13 s on 4 vCPUs (AMD EPYC).", "Together these used 97 vCPU-minutes.", "Its runs, timed or not, include those on the perfect crystal."]}}